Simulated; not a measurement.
{"formula": "AuZn3", "space_group": "Pm-3n", "property": "pair of antisites", "of": {"defect": "Au and Zn on each other's sites", "charge": 0}, "method": {"name": "r²SCAN supercell, relaxed in a fixed cell", "program": "dft", "known_error": "It wasn't checked against measurement; in our tests larger cells changed it by up to 0.52 eV, and may change it by more where the two atoms aren't neighbours or leave their sites."}, "notes": ["Two nearby atoms of unlike elements, from among Au and Zn, were exchanged in a supercell of 64 atoms that repeats every 11.1 Å, and all atoms were relaxed in the fixed cell.", "An element's sites are numbered in the order in which the structure lists them.", "The values leave out spin–orbit coupling."], "caution": "The crystal's structure or ground state is in some doubt; see the notes after the results.", "values": {"energy_to_exchange_two_nearby_atoms_eV": 0.39}, "structure": {"cell": {"a": 7.851}, "sites": [["Au", "2a", 0, 0, 0], ["Au", "6c", 0.25, 0, 0.5], ["Zn", "24k", 0, 0.1637, 0.3001]], "relaxed_in": "r²SCAN", "starting_structure": "a measured one from the Crystallography Open Database"}, "ground_state": {"method": "r²SCAN", "program": "dft", "energy_above_hull_meV_per_atom": 0, "magnetic_order": "none"}, "notes_on_the_results": {"notes": ["The cheapest pair is Au1–Zn (2.68 Å), whose exchange takes 0.39 eV.", "The mean distance to the atoms that were nearest to each site goes from 2.68 to 2.64 Å with Zn on Au1's site (1 Au and 11 Zn) and from 2.68 to 2.76 Å with Au on Zn's site (4 Zn and 3 Au, which end at 2.58 to 2.99 Å).", "A learned potential (PET-OMat) gave DFT its first guesses, and found no other low minimum by pushing the atoms around this pair, leaving aside any in which it goes back. Also relaxed: Au2–Zn (2.67 Å), 0.25 eV higher; Au2–Zn (2.82 Å), 0.33 eV higher. That comparison is only on the relaxation's coarser k-points.", "The remaining notes are on the crystal's structure and ground state.", "Learned potentials relaxed some other structures of this formula and put them higher, and DFT didn't calculate them, so one may still be lower."]}, "run_times": {"this_property": ["The learned potential PET-OMat, relaxations of a supercell with an antisite pair (64 atoms, 3 defect positions): 20 s on 16 vCPUs (AMD EPYC).", "r²SCAN relaxation in a fixed cell, 4 runs (64 atoms, 16 k-points, 4 steps): 35 to 56 s each on 16 vCPUs, summing to 3.2 min.", "r²SCAN single point, 2 runs: 18 s (32 atoms, 432 k-points) and 6.5 min (64 atoms, 6×6×6 k-mesh) on 16 vCPUs (Intel Xeon).", "r²SCAN single point (32 atoms, 32 k-points): 28 s on 4 vCPUs (Intel Xeon).", "Together these used 2.8 vCPU-hours.", "Its runs, timed or not, include those on the perfect crystal."]}}